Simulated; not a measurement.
{"formula": "Ba3Se2S", "space_group": "C2/c", "property": "band gap under pressure", "method": {"name": "r²SCAN+rVV10, from cells of slightly less and more volume with the shape and atoms relaxed, at 0 K", "program": "dft", "known_error": "In our tests of r²SCAN on nine mostly stiff crystals without moments, the gap's dE/d ln V was on average 1.0 eV from the measured one and its dE/dP 7 meV per GPa, though a soft crystal's error per GPa can be many times that."}, "notes": ["The remaining notes are on the crystal's structure and ground state.", "The gap in r²SCAN+rVV10 is typically 20 to 30% too narrow, by our tests."], "values": {"gap_slope_with_pressure_meV_per_GPa": -37.6, "gap_slope_with_log_volume_eV": 1.6, "least_direct_gap_slope_with_log_volume_eV": 2.04, "hydrostatic_bulk_modulus_GPa": 42.4}, "structure": {"cell": {"a": 8.008, "b": 13.87, "c": 8.002, "beta": 109.45}, "sites": [["Ba", "4c", 0.25, 0.25, 0], ["Ba", "8f", 0.2422, 0.0808, 0.5011], ["Se", "4e", 0, 0.2512, 0.25], ["Se", "4e", 0, 0.5832, 0.25], ["S", "4e", 0, 0.916, 0.25]], "relaxed_in": "r²SCAN+rVV10", "starting_structure": "a calculated one from the Alexandria database"}, "ground_state": {"method": "r²SCAN+rVV10", "program": "dft", "energy_above_hull_meV_per_atom": 6, "band_gap_eV": 2.34, "magnetic_order": "none"}, "notes_on_the_results": {"notes": ["With 2% less and more volume (steps of 0.02 in ln V), and the shape and atoms relaxed, the pressure changes by +0.89 and −0.81 GPa, which is a bulk modulus of 42.4 GPa. Each 1% of volume changes a by 0.33%, b by 0.34% and c by 0.33%, and the angles too.", "The r²SCAN+rVV10 gap changes by −33 meV when squeezed and by +31 meV when stretched, so dE/d ln V is 1.60 eV and dE/dP is −37.6 meV per GPa.", "The least direct gap changes by −43 meV when squeezed and by +39 meV when stretched, so its dE/d ln V is 2.04 eV and its dE/dP is −48.1 meV per GPa."]}, "run_times": {"this_property": ["r²SCAN+rVV10 relaxation in a fixed cell, 7 runs (12 atoms, 96 k-points): from 7 s to 15 s (both of those: 2 steps) on 16 vCPUs, summing to 69 s.", "r²SCAN+rVV10 single point with band energies, 3 runs (12 atoms, 3×3×3 k-mesh, bands at 48 k-points): 6 to 17 s each on 16 vCPUs, summing to 33 s.", "Together these used 27 vCPU-minutes."]}}